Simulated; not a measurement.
{"formula": "Y2Rh2In3", "space_group": "C2/m", "property": "surface energy and work function", "of": {"face": "(0 0 1)", "terminations": ["half a plane of In, with In at 0.70 Å beneath it as cut", "half a plane of In, with Y at 1.63 Å beneath it as cut"]}, "method": {"name": "r²SCAN on a slab", "program": "dft", "known_error": "In our r²SCAN tests, work functions were 0.2 eV too low on average and up to 0.7 (37 faces of 16 crystals), and five elements' mean surface energies within 21% of measurement; compounds' are untested."}, "notes": ["The surface stress is rough: in our test on one face of a metal, it went from 0.8 to 1.9 N/m with the mesh and the thickness.", "The cut leaves half of one plane on each side, and a face that ends in a whole plane can have very different values.", "The slab's two sides differ, so its energy and stress are their means, and any pair of numbers is in the order of the terminations.", "The slab is bare and stoichiometric. A learned potential (PET-OMat) chose its cut and starting positions, from which r²SCAN relaxed it, with its middle held. A reconstruction may have been missed, and no other thickness was tried."], "structure": {"cell": {"a": 10.06, "b": 4.388, "c": 7.36, "beta": 111.71}, "sites": [["Y", "4i", 0.3524, 0, 0.2108], ["Rh", "4i", 0.3581, 0, 0.8064], ["In", "2a", 0, 0, 0], ["In", "4i", 0.1327, 0, 0.449]], "relaxed_in": "r²SCAN", "starting_structure": "a calculated one from the Alexandria database", "slab": {"atoms": 28, "thickness_A": 13.7, "surface_cell": {"a": 5.49, "b": 8.28, "gamma": 103.8}}}, "values": {"mean_surface_energy_J_per_m2": 1.21, "work_function_eV": [4.36, 3.93], "mean_tensile_surface_stress_averaged_over_directions_N_per_m": 1.2, "outer_atoms_move_out_from_slab_middle_A": [{"In": -0.14}, {"In": -0.2}]}, "ground_state": {"method": "r²SCAN", "program": "dft", "energy_above_hull_meV_per_atom": 24, "magnetic_order": "none"}, "notes_on_the_results": {"notes": ["The cut breaks 20.4 Y–In (3.29 to 3.49 Å), 11.3 Rh–In (2.77 to 2.91 Å) and 9.1 In–In (3.03 to 3.10 Å) bonds per nm², for the two new faces together.", "Another cut of this face gives 1.22 J/m², as the mean of its two sides.", "Another cut of this face gives 1.26 J/m²."]}, "run_times": {"this_property": ["The learned potential PET-OMat, first guess at the structure, which DFT may not use (7 atoms): 8 s on 4 vCPUs (AMD EPYC).", "The learned potential PET-OMat, screening and relaxations of candidate slabs, 3 runs (at most 112 atoms): from 31 s (1 face) to 2.8 min (14 faces) on 16 vCPUs (AMD EPYC), summing to 4.0 min.", "r²SCAN relaxation in a fixed cell, 5 runs (cell with vacuum): from 22 s (14 atoms, 81 k-points, 5 steps) to 2.3 min (28 atoms, 35 k-points, 5 steps) on 16 vCPUs, summing to 5.5 min.", "r²SCAN single point, 9 runs: from 25 s (14 atoms, 169 k-points, cell with vacuum) to 85 s (28 atoms, 70 k-points, cell with vacuum) on 16 vCPUs, summing to 6.7 min.", "Together these used 4.4 vCPU-hours.", "These runs were for 5 cuts of its faces together."]}}